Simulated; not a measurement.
{"step": "Mo(CH2CHCHCH2)(CH2CHCCH2)* → Mo(CH2CHCHCH2)* + CH2CHCCH2*", "face": "Mo(110)", "about": "Part of a network of reactions for the thermal atomic layer deposition of Mo on itself. The slab was cut from the crystal at rev-vdW-DF2's lattice (a = 3.149 Å), and is 6.7 Å thick, with its lowest 50% of atoms held. In rev-vdW-DF2's tests of this slab with Cl, CO and an adatom, a finer k-mesh than the energies' moved an energy of adsorption by up to 0.03 eV (1.5%), a wider cell (where the site was the same) by 0.02 eV (0.8%), and more held layers by 0.02 eV (0.9%), where the percentages are of those energies' mean size. ", "method": "Plane-wave PAW DFT in our DFT code. rev-vdW-DF2 made the structures and vibrations, from starts that learned potentials proposed, and r²SCAN+rVV10, optB88-vdW and RPBE are single points on those structures. optB88-vdW is close kin to rev-vdW-DF2, so their agreement shows little, and RPBE has no dispersion, so it binds large fragments too weakly. A star marks what is adsorbed. Each fragment is alone in its cell on a clean face, where a film that grows is crowded and rough. Energies are electronic, with no zero-point energy unless they say so. The slab is Mo64, with its lowest 32 atoms held, in a cell of 1.12 nm² by 25 Å, with a dipole correction. Its k-mesh is 2×2 shifted for structures and 3×3 for energies, which are extrapolated from a Gaussian smearing of 0.2 eV. Each energy had a search for lower electronic states. rev-vdW-DF2's also tested for a magnet, and the other methods have spin only where it found one. Wavenumbers are with the slab held still, so by the reduced mass the stretch of a bond to one of its atoms is too low, by up to about half where that atom is much the lighter. Reactants and products are each at their lowest found, and apart, from runs that aren't among those timed here. Atoms count as bonded within 1.22 times the sum of their covalent radii plus 0.1 Å, and hollows of different stacking aren't told apart.", "search": "The learned potential PET-MAD began 32 scans, and refined the lowest, which it also tried at 24 other places. Another learned potential climbed from 32 copies of the lowest tops. A second search began from a low pose of Mo(CH2CHCHCH2)(CH2CHCCH2)* that DFT had relaxed. DFT tried 5 of the lowest paths, and a lower one may exist. Moves between sites and conformers are taken to be faster than the step. One calculator jumped between all these structures, which is the likely cause of any warning on its trajectory's energy.", "known_errors": ["Against 15 barriers of small molecules on Ru, Rh, Ir and NiAl, derived from measurements (three are those of functionals that match molecular beams, one of them RPBE), the mean absolute error was 0.41 eV (46% of the mean size) in rev-vdW-DF2, 0.50 (55%) in r²SCAN+rVV10, 0.35 (39%) in optB88-vdW and 0.16 (18%) in RPBE. On average rev-vdW-DF2 put the 7 from the gas 0.56 eV (77%) too low, the 5 splittings on the surface 0.29 eV (31%) too low and the 3 recombinations 0.28 eV (22%) too high. In rev-vdW-DF2, 29 differences between them of over 0.2 eV (0.87 on average) were 58% off, and 86% had the right sign. So rev-vdW-DF2 missed our pass mark (0.2 eV and 25%, with differences under 50% off and 85% right in sign). RPBE met it. Trends between faces are barely tested. No measured case had a halogen, a precursor or a large ligand, or was on Mo or a silicide.", "In all 26 whole reactions that were checked against tabulated enthalpies (of metal halides, carbonyls and RuO₄), all four methods put the way from the gaseous precursor to the film too far uphill, by a mean 1.6 to 1.9 eV a molecule (47% to 57% of the mean size). Their spread doesn't show this error, and how it's shared among the steps is unknown.", "A random 162 steps were searched again on PET-MAD alone, about three times as hard and from another seed. In rev-vdW-DF2 its top was over 0.1 eV lower (about 14% of a typical barrier) in 24, and that much higher in 11. Only 10 of the lower ones were converged saddles that lead to the products, and those were at most 0.5 eV lower.", "As a test of the program alone, VASP made r²SCAN+rVV10 single points on the same structures for 1099 steps of smaller fragments without spin. Its barriers differed from our DFT code's by a mean 0.004 eV (0.6% of their mean size), and by at most 0.03."], "outcome": "The top is a saddle that was converged on DFT's forces, with a negative curvature along its mode. DFT relaxations from its two sides gave the structures before and after it. Those could stop at 0.05 eV/Å, so either may be a shelf and no true minimum.", "top_above_the_reactants_eV": {"rev-vdW-DF2": 0.72, "r²SCAN+rVV10": 0.86, "optB88-vdW": 0.63, "RPBE": 0.67, "range": "0.23 eV, 32% of their mean size (0.23 eV without RPBE)"}, "reaction_energy_eV": {"rev-vdW-DF2": -0.36, "r²SCAN+rVV10": -0.39, "optB88-vdW": -0.34, "RPBE": -0.48, "range": "0.14 eV, 36% of their mean size (0.05 eV without RPBE)", "signs": "agree"}, "rates": {"about": "By transition-state theory, at kT/h over the highest in free energy of the top and the two sides, with no tunnelling, diffusion or count of equivalent paths. Where two fragments meet, a constant is per site, and is to be multiplied by both coverages. The adsorbate's atoms vibrate harmonically on a rigid slab, with imaginary modes and those under 50 cm⁻¹ raised to that, which understates the entropy of what is loosely bound.", "°C": [200, 300, 400], "forward": {"rev-vdW-DF2_zero_point_change_to_the_top_eV": -0.03, "rev-vdW-DF2_prefactor_over_the_top_at_300_°C_per_s": "2.4e+13", "log10_rate_constant_per_s": {"rev-vdW-DF2": [5.9, 7.2, 8.2], "r²SCAN+rVV10": [4.4, 6.0, 7.2], "optB88-vdW": [6.8, 8.0, 8.9], "RPBE": [6.5, 7.7, 8.6], "range": [2.4, 2.0, 1.7], "range_without_RPBE": [2.4, 2.0, 1.7]}}, "backward": {"rev-vdW-DF2_zero_point_change_to_the_top_eV": 0.01, "rev-vdW-DF2_prefactor_over_the_top_at_300_°C_per_s": "2.9e+13", "log10_rate_constant_per_s": {"rev-vdW-DF2": [1.7, 3.8, 5.3], "r²SCAN+rVV10": [0.0, 2.4, 4.1], "optB88-vdW": [2.9, 4.8, 6.1], "RPBE": [1.1, 3.3, 4.8], "range": [2.9, 2.4, 2.0], "range_without_RPBE": [2.9, 2.4, 2.0]}}}, "in_rev-vdW-DF2": {"apart": {"Mo(CH2CHCHCH2)(CH2CHCCH2)*": "Mo to 4 Mo; C to 1 Mo (×3); C to 2 Mo (×3); C to 3 Mo (×2); H to 1 Mo", "Mo(CH2CHCHCH2)*": "Mo to 4 Mo; C to 1 Mo (×2); C to 3 Mo (×2); H to 1 Mo (×2)", "CH2CHCCH2*": "C to 2 Mo; C to 3 Mo (×2); C to 1 Mo; H to 1 Mo"}, "along_the_path": {"before": {"eV_against_the_top_on_the_structures_mesh": -0.66, "parting_Mo1–C15_Å": 2.17, "bonded": "Mo to 4 Mo; C to 1 Mo (×3); C to 2 Mo (×3); C to 3 Mo (×2)"}, "top": {"eV_against_the_top_on_the_structures_mesh": 0.0, "parting_Mo1–C15_Å": 2.54, "bonded": "Mo to 4 Mo; C to 1 Mo (×4); C to 2 Mo (×3); C to 3 Mo; H to 1 Mo"}, "after": {"eV_against_the_top_on_the_structures_mesh": -0.28, "parting_Mo1–C15_Å": 3.41, "bonded": "Mo to 4 Mo; C to 1 Mo (×4); C to 2 Mo (×3); C to 3 Mo; H to 1 Mo"}}, "at_the_top": {"bonds_to_the_slab_Å": {"Mo1–Mo(s)": [2.4, 2.42, 2.8, 2.95], "C2–Mo(s)": [2.24], "C5–Mo(s)": [2.44, 2.46], "C7–Mo(s)": [2.14], "C9–Mo(s)": [2.35, 2.38, 2.52], "C12–Mo(s)": [2.33, 2.57], "C15–Mo(s)": [2.16], "C16–Mo(s)": [2.54], "C18–Mo(s)": [2.31, 2.51], "H19–Mo(s)": [2.16]}, "own_bonds_Å": {"C2–C5": 1.48, "Mo1–C7": 2.66, "C5–C7": 1.49, "C7–C9": 1.5, "Mo1–C15": 2.54, "C12–C15": 1.47, "C15–C16": 1.43, "C16–C18": 1.45}, "bader_charge_e": -2.17, "bader_charges_e": {"Mo1": 0.23, "C2": -0.28, "C5": -0.22, "C7": -0.27, "C9": -0.41, "C12": -0.34, "C15": -0.44, "C16": -0.13, "C18": -0.32}, "work_function_eV": {"clean": 4.84, "with_it": 3.87}, "d_band_centre_of_the_bonded_atoms_when_clean_eV": -0.21, "largest_move_of_a_slab_atom_Å": 0.2, "wavenumbers_cm-1": "224i 87 101 114 131 177 204 225 229 266 278 287 333 342 366 367 433 439 505 527 541 571 603 640 675 729 800 821 848 877 914 957 964 988 1003 1012 1035 1078 1088 1111 1118 1201 1208 1284 1301 1337 1342 1364 1385 2586 2688 2690 2731 2747 2880 2948 2959 2987 3033 3035", "structure_Å": "Mo1 0.00 0.00 1.84; C2 -3.47 3.70 2.26; H3 -3.30 4.64 2.79; H4 -4.40 3.22 2.59; C5 -2.26 2.84 2.20; H6 -1.35 3.31 2.59; C7 -2.24 1.36 2.32; H8 -1.70 0.93 3.20; C9 -3.47 0.66 1.83; H10 -3.54 -0.39 2.22; H11 -4.41 1.21 2.15; C12 1.41 -3.09 2.05; H13 1.91 -3.76 2.76; H14 0.30 -3.16 2.21; C15 1.89 -1.70 1.94; C16 3.20 -1.32 2.36; H17 3.77 -2.02 2.99; C18 3.83 -0.04 2.11; H19 3.12 0.83 2.14; H20 4.71 0.16 2.74; Mo(s) 1.65 -1.11 -0.13; Mo(s) 0.77 1.44 0.05; Mo(s) -1.03 -1.15 0.00; Mo(s) -1.98 1.45 0.20; Mo(s) -2.88 3.93 0.11; Mo(s) -3.75 -1.12 0.07; Mo(s) -4.71 1.45 -0.04; Mo(s) 2.55 -3.69 0.11; Mo(s) -0.11 -3.67 0.06; Mo(s) 4.41 -1.11 0.14; Mo(s) 3.48 1.40 0.09"}}, "run_times": ["a search for a fragment's poses with the learned potential PET-MAD (84 atoms): 740 s on 16 vCPUs (AMD EPYC).", "a search for a step's saddles with the learned potential PET-MAD, 2 runs (84 atoms): 650 to 1,796 s each on 16 vCPUs (AMD EPYC).", "rev-vdW-DF2 search for a saddle and its ends in our DFT code, with the learned potential PET-MAD choosing the steps, 3 runs (84 atoms): 612 to 1,595 s each on 16 vCPUs (AMD EPYC, Intel Xeon).", "rev-vdW-DF2 relaxation of a slab in our DFT code (64 atoms): 29 s on 16 vCPUs (AMD EPYC).", "rev-vdW-DF2 single point on a slab in our DFT code, with a search for lower electronic states, 3 runs (64 to 84 atoms): 20 to 594 s each on 16 vCPUs (AMD EPYC, Intel Xeon).", "r²SCAN+rVV10 single point on a slab in our DFT code, with a search for lower electronic states, 2 runs (64 to 84 atoms): 166 to 179 s each on 16 vCPUs (AMD EPYC).", "optB88-vdW single point on a slab in our DFT code, with a search for lower electronic states, 2 runs (64 to 84 atoms): 41 to 98 s each on 16 vCPUs (AMD EPYC).", "RPBE single point on a slab in our DFT code, with a search for lower electronic states, 2 runs (64 to 84 atoms): 45 to 93 s each on 16 vCPUs (AMD EPYC, Intel Xeon).", "searches for saddles and their ends with a learned potential, and not DFT (84 atoms): 9 s on one shared H100.", "rev-vdW-DF2 force constants of an adsorbate by finite differences in our DFT code, 4 runs (84 atoms): 627 to 1,624 s each on 16 vCPUs (AMD EPYC, Intel Xeon)."]}